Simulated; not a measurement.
{"formula": "NaCo(CO3)2", "space_group": "R-3", "property": "band gap", "method": {"name": "HSE06, without phonons or spin–orbit coupling", "program": "dft", "known_error": "In our tests on eight compounds of Cr, Fe, Co or Ni without moments, HSE06's gap was always wider than the measured one, by 0.5 to 2.3 eV, about as much as it lay above plain r²SCAN's."}, "notes": ["The least direct gap is taken within one spin.", "If this gap lies between the filled and the empty d levels of Co, HSE06 may overstate it, since in pyrite it sets such levels over 1 eV farther apart than GW does (Zhang and Jiang, 2021, Front. Chem. 9, 747972).", "HSE06's band edges were sought on its k-mesh, at points where the ground state's bands lie at or near their edges, and where its own levels pointed to a narrower gap. So a place that symmetry doesn't fix is usually taken from those bands, and is only rough.", "Coordinates of k are in the reciprocal axes of the conventional cell."], "caution": "The crystal's structure or ground state is in some doubt; see the notes after the results.", "structure": {"cell": {"a": 4.596, "c": 15.892}, "sites": [["Na", "3a", 0, 0, 0], ["Co", "3b", 0, 0, 0.5], ["C", "6c", 0, 0, 0.2341], ["O", "18f", 0.0333, 0.2943, 0.2366]], "relaxed_in": "r²SCAN+U (U = 2.3 eV on Co)", "starting_structure": "a calculated one from the Alexandria database"}, "values": {"band_gap_eV": 4.17, "gap_type": "indirect", "valence_top_at": "near k = (0.6, −0.32, 0.75)", "conduction_bottom_at": "zone-boundary point k = (0, 0.5, 1)", "least_direct_gap_eV": 4.23, "least_direct_gap_at": "near k = (0.11, 0.44, 1)", "band_gap_with_spin_orbit_eV": null}, "ground_state": {"method": "r²SCAN+U", "program": "dft", "energy_above_hull_meV_per_atom": 0, "band_gap_eV": 2.79, "magnetic_order": "none"}, "notes_on_the_results": {"notes": ["Both edges belong to the spin of the negative moments.", "HSE06 with spin–orbit coupling wasn't run.", "The remaining notes are on the crystal's structure and ground state.", "It has no moments but a trace, of 0.07 μB. Its two spins still fill differently shaped orbitals. That is a mixture of low and high spin, which this method can give near a spin crossover, and which may not be real."]}, "run_times": {"this_property": ["HSE06 single point with band energies (10 atoms, 81 k-points, bands at 6 k-points, spin-polarised): 29 s on 16 vCPUs (Intel Xeon)."]}}